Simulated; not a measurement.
{"formula": "PdIn6", "space_group": "P4/mmm", "property": "orbital make-up of the electronic states", "method": {"name": "r²SCAN, with Löwdin's projections of the states", "program": "our DFT code", "known_error": "In our tests on 61 crystals, our DFT code and VASP agreed within 0.05 eV on a centre and 1 point on a share nine times in ten, but another choice of orbitals often changes a share by 10 to 60% of itself, and typically moves a centre by 0.1 eV, or by 0.3 for an early metal's d and 0.7 for a metal's p."}, "notes": ["Our DFT code projects the states on free atoms' orbitals, made orthogonal by Löwdin's method, and our own script averages over energy, so counts and shares are approximate.", "A shell's centre is the mean energy of the middle 80% of its filled states, over all its element's atoms, and its marks are the means around their 10% and 90% points. Its count includes its share of the bonds, so a formally empty shell has one too.", "Energies are from the Fermi level, and states are counted down to −12 eV, or −17 for In 5s and In 5p. A shell may have gaps between its marks, so its centre is a mean and needn't be a level. Weight in a distant band can pull a mark far out, and the centre too.", "Densities of states are of both spins, and are converged to about 5%, except beside narrow peaks and in dips. Those at the Fermi level are averaged over about 0.1 eV, so beside a steep edge they take in its tail.", "The rest of the states lies in shells that aren't named, such as most elements' outer s, or in no orbital, as between the atoms. Most metals' empty p shells aren't projected on, so their neighbours' counts and shares take in part of that weight.", "These states are calculated without spin–orbit coupling, which would split In 5p."], "values": {"filled_shells": {"Pd 4d": {"electrons_per_atom": 9.3, "centre_eV": -3.47, "lower_mark_eV": -4.8, "upper_mark_eV": -2.1}, "In 5s": {"electrons_per_atom": 1.2, "centre_eV": -4.88, "lower_mark_eV": -8.4, "upper_mark_eV": -1.0}, "In 5p": {"electrons_per_atom": 1.8, "centre_eV": -3.54, "lower_mark_eV": -7.7, "upper_mark_eV": -0.6}}, "states_at_the_fermi_level_per_eV_per_atom": 0.44, "mean_states_per_eV_per_atom_in_ranges_from_the_fermi_level": {"−1.5 to 0 eV": 0.42, "−0.3 to 0 eV": 0.41, "0 to 0.3 eV": 0.46, "0 to 1.5 eV": 0.43}, "shares_at_the_fermi_level_percent": {"In 5p": 68, "In 5s": 22, "Pd 4d": 7, "the rest": 4}, "states_at_the_fermi_level_per_eV_per_atom_of_its_element": {"Pd 4d": 0.22, "In 5s": 0.11, "In 5p": 0.35}}, "structure": {"cell": {"a": 4.501, "c": 8.479}, "sites": [["Pd", "1a", 0, 0, 0], ["In", "1b", 0, 0, 0.5], ["In", "1d", 0.5, 0.5, 0.5], ["In", "4i", 0, 0.5, 0.1943]], "relaxed_in": "r²SCAN", "starting_structure": "a calculated one from the Alexandria database"}, "ground_state": {"method": "r²SCAN", "program": "our DFT code", "energy_above_hull_meV_per_atom": 73, "magnetic_order": "none"}, "notes_on_the_results": {"notes": ["Within 1.5 eV of the Fermi level the density of states, per eV and atom and averaged over about 0.1 eV, is highest (0.48) at +0.30 eV. Within 1.5 eV of the Fermi level it is lowest (0.37) at the lower end of that range."]}, "run_times": {"this_property": ["Our DFT code, r²SCAN single point with density of states (7 atoms, 320 k-points, 1,800-point k-mesh for the density of states): 34 s on 4 vCPUs (AMD EPYC)."]}}